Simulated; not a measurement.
{"formula": "MnCu5Al2", "space_group": "P4/mmm", "property": "magnetic ground state among collinear orders", "method": {"name": "r²SCAN", "program": "dft", "known_error": "On metals of V to Ni other than oxides and halides in our tests, it told rightly whether a magnet has a net moment or is an antiferromagnet in 82 of 96, made strong magnets' net moments 14% too large on average, and gave moments to 13 of 22 that have no magnetic order. Its competing phases and elements may have used any of our builds. Put on one zero, their energies agreed within 0.13 meV per atom in nine of ten, but about one magnetic run in fifty ended in another state."}, "notes": ["The moments are spins alone, and a site's is that within a sphere whose radius is about 0.4 of its atom's shortest bond.", "A label such as Cu2 counts that element's sites, in the structure's order.", "Plain r²SCAN's moments in the antiferromagnetic metals that we tested were about right where the measured ones are large, but 1 to 2 μB too high where those are about 2 μB or less. Plain r²SCAN also gives moments, small or large, to many metals that have no magnetic order."], "caution": "Some of these results are doubtful; see the notes after them.", "structure": {"cell": {"a": 4.161, "c": 5.784}, "sites": [["Mn", "1a", 0, 0, 0], ["Cu", "1d", 0.5, 0.5, 0.5], ["Cu", "4i", 0, 0.5, 0.2555], ["Al", "1b", 0, 0, 0.5], ["Al", "1c", 0.5, 0.5, 0]], "relaxed_in": "r²SCAN", "starting_structure": "a calculated one from the Open Quantum Materials Database"}, "values": {"magnetic_order": "antiferromagnetic", "kind_of_order_is_decided_in_this_method": true, "net_moment_μB_per_formula_unit": 0.0, "site_moments_μB": {"Mn": [3.73, -3.73], "Cu2": [0.03, -0.03], "Al2": [0.04, -0.04]}, "list_of_orders": [{"order": "parallel spins", "energy_meV_per_magnetic_atom": 0}, {"order": "the ground state's order (spins opposed in none of the Mn–Mn pairs at 4.19 Å and all at 5.71 Å)", "energy_meV_per_magnetic_atom": 2.2}, {"order": "spins opposed in half of the Mn–Mn pairs at 4.19 Å and none at 5.71 Å", "energy_meV_per_magnetic_atom": 33}, {"order": "spins opposed in 1/4 of the Mn–Mn pairs at 4.19 Å and none at 5.71 Å", "energy_meV_per_magnetic_atom": 36}, {"order": "spins opposed in all of the Mn–Mn pairs at 4.19 Å and none at 5.71 Å", "energy_meV_per_magnetic_atom": 95}]}, "ground_state": {"method": "r²SCAN", "program": "dft", "energy_above_hull_meV_per_atom": 24}, "notes_on_the_results": {"notes": ["By their coarse meshes of k-points, the list's energies can be several meV off.", "Spins are parallel out to 4.16 Å, and opposed in all of the Mn–Mn pairs at 5.78 Å and in none at 5.89 Å. The spins form alternating (001) layers, 5.8 Å apart.", "This is the lowest state found from seven collinear starts. The list's distances and energies, per Mn, are from rougher runs with fewer k-points, on the structure relaxed from parallel spins. With the two compared states relaxed and with the full k-points, this state lies 31 meV per Mn below parallel spins. The list leaves out further states, from +161 up.", "This order ends lower than in the list, after a relaxation that strains the crystal by up to 1.2%."]}}